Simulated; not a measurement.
{"material": "amorphous Ho₂Mg₂O₅ on monolayer MoSe₂", "family": "amorphous insulators on monolayer channels", "design": {"channel": "MoSe2", "host": "Mg", "guest": "Ho", "share": 0.5, "nitrogen": 0}, "what": "band alignment of amorphous Ho₂Mg₂O₅ and monolayer MoSe₂, as the mean of 16 stacks", "method": "A stack is periodic, with one perfect trigonal prismatic sheet of 12 formula units between the two faces of a film of the insulator. The film was melted and quenched alone by the learned potential PET-MAD, with every mass set to 25 u, and four hydrogens on each face, which extra anions balance (two H₂O in an oxide). Restraints kept it within 21 Å, the anions apart, and each hydrogen on an anion near its face. That potential, with D3's dispersion, laid the sheet on the film and set the stack's height. Then r²SCAN+rVV10 relaxed its atoms for up to about eight steps at Γ, and r²SCAN at one other k-point lined up the sheet and the film's middle by the potentials at their atoms. The insulator's edges are medians over 6 cells of the glass alone, which PET-MAD quenched and r²SCAN relaxed. They are from PBE0 with 1/ε∞ of exact exchange, in one snapshot of PET-MAD's zero-point and 300 K vibrations. The sheet is cut from the 2H crystal, as r²SCAN+rVV10 relaxes that. Its edges are the free sheet's in HSE06, each moved as spin–orbit coupling moves r²SCAN's. The code is our DFT code, but for the crystal, the spin–orbit shifts and the glass's ε∞, which are VASP's. The optical permittivity is from r²SCAN in VASP.", "check_against_measurements": {"summary": "This method failed its check, against 20 barriers for holes by photoemission on MoS₂ and WS₂ of one or more layers. A change of insulator was 1.31 eV off (root mean square), where 0.5 was allowed and predicting no change gives 1.28. The values were 1.0 eV off, and the worst, one each of TiO₂ and ZnO, 2.5 eV. Three changes of channel on silica were 0.95 eV off, against 0.57. Six conduction edges by internal photoemission were from 0.4 eV too low to 1.4 eV too high. These figures are from before hydrogen was tethered to the anions in the melt. The channel's gap, which the barrier for electrons subtracts, is unchecked, as are the density, the permittivity and the bonds.", "properties": {}}, "known_limit": "Where our DFT code holds a lanthanide's 4f shell in the core, it uses pslibrary's PAW files with an added f projector. That projector was set by agreement with VASP, so a repeat in VASP isn't wholly independent.", "caveats": ["The barriers rest on the dipoles of the film's faces, which the potential and the assumed amount of hydrogen set, and the standard errors leave that out. The potential feels no long-range field, and nothing keeps a film unpolarised. So a stack's barriers are for the film's middle, between faces whose own can differ by 2 eV. An insulator that is grown on a sheet may meet it quite differently, and its screening of the sheet's gap isn't included.", "A stack has a gap if r²SCAN gives it over 0.3 eV at its one k-point. The others are averaged in, and the mean is unsound if they are the majority.", "The learned potential treated Ho as Y. DFT has Ho with its 4f shell in the core, so the edges leave out any 4f levels.", "By our own rule, a cell is partly crystallised if its cations' strongest Bragg peak is over half a perfect crystal's. Glassy ones have 0.15 to 0.4 of it, and some lie between.", "The hybrid's gaps of these glasses can miss those of real films by about 2 eV either way. Silica's is 9.9 eV against a measured 8.9 (Afanas'ev and Stesmans, 2000).", "The quick quench leaves defects in some films, such as molecules of water, or silicon with under four anions."], "percent_of_stacks_with_a_gap": 100.0, "channel_gap_ev": 1.799, "values": {"electron_barrier_ev": 3.032, "hole_barrier_ev": 0.902, "insulator_gap_ev": 5.732, "density_g_cm3": 6.419, "optical_permittivity": 3.458}, "standard_errors_of_sampling": {"electron_barrier_ev": 0.108, "hole_barrier_ev": 0.09, "insulator_gap_ev": 0.071, "density_g_cm3": 0.036, "optical_permittivity": 0.02}, "standard_deviation_between_stacks_ev": 0.312, "with_the_glass_edges_from": {"r2scan": {"electron_barrier_ev": 2.431, "hole_barrier_ev": -0.363}, "hse06": {"electron_barrier_ev": 2.667, "hole_barrier_ev": 0.368}, "dielectric_dependent_pbe0_at_rest": {"electron_barrier_ev": 3.123, "hole_barrier_ev": 1.024}}, "partly_crystallised_but_counted_with_the_rest": {"stacks": "0 of 16", "cells_of_the_glass": "0 of 6"}, "estimate_for_four_sheets": {"how": "No such stack was calculated. Four free sheets' edges are placed by the potentials at their outermost sheet's atoms, in the monolayer's line-up. They are from a 6×6 k-mesh, which can widen the gap by about 0.1 eV.", "electron_barrier_ev": 3.071, "hole_barrier_ev": 1.123, "channel_gap_ev": 1.539}, "definitions": "The barrier for holes is the channel's valence edge less the insulator's, and that for electrons is the insulator's conduction edge less the channel's. By our own rule, the glass's valence edge passes over one filled level for every 20 anions, which in oxides usually puts it 0.2 to 0.7 eV under the highest, and with nitrogen can put it further. Its conduction edge passes over up to as many empty levels that are spread over fewer than ten atoms.", "run_times": ["r²SCAN and HSE06 on the channel in our DFT code, 2 runs (3 to 12 atoms): 10 to 58 s each on 16 vCPUs (AMD EPYC).", "melt, quench and vibrations of the glass with PET-MAD, 6 runs (108 atoms): 974 to 2,386 s each on 4 vCPUs (AMD EPYC, Intel Xeon).", "r²SCAN relaxation of the glass in our DFT code, 6 runs (108 atoms): 104 to 237 s each on 16 vCPUs (AMD EPYC).", "levels of the glass in our DFT code, once with HSE06 and twice with dielectric-dependent PBE0, 6 runs (108 atoms): 249 to 486 s each on 16 vCPUs (AMD EPYC, Intel Xeon).", "melt and quench of the film with PET-MAD, 16 runs (147 atoms): 894 to 2,949 s each on 4 vCPUs (AMD EPYC, Intel Xeon).", "relaxation of the sheet on the film with PET-MAD and D3, 16 runs (183 atoms): 288 to 731 s each on 4 vCPUs (AMD EPYC, Intel Xeon).", "r²SCAN+rVV10 relaxation of the stack in our DFT code, 16 runs (183 atoms): 102 to 398 s each on 16 vCPUs (AMD EPYC, Intel Xeon)."]}